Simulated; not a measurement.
{"formula": "Ti6InSb", "space_group": "Pm-3", "property": "magnetic ordering temperature, exchange couplings and magnons", "method": {"name": "r²SCAN linear response, with a classical Monte Carlo", "program": "The DFT code and UppASD 6.0.2"}, "notes": ["The spins are turned slightly, with all the electrons free to relax, and the energy is mapped on E = −Σ J e·e over pairs of unit vectors, so a positive J favours parallel spins.", "The model leaves out anisotropy, which can hold a collinear order against a small gain.", "The Curie–Weiss temperature is much rougher than an ordering temperature, and can have the wrong sign where couplings compete.", "A coupling's neighbours are the number of such pairs that an atom of its first site has, on average.", "The values leave out spin–orbit coupling.", "The remaining notes are on the crystal's structure and ground state.", "r²SCAN can give a metal moments that are too large, or that the real one lacks, and can choose the wrong order."], "caution": "Some of these results are doubtful; see the notes after them.", "values": {"curie_temperature_K": null, "mean_field_temperature_K": null, "curie_weiss_temperature_K": 336, "model_keeps_the_order": false, "magnon_bandwidth_meV": null, "mean_spins_with_what_they_induce_μB": {"Ti": 1.16}, "chief_couplings": [{"pair": "Ti–Ti", "distance_Å": 2.62, "neighbours": 1, "J_meV": 34.7}, {"pair": "Ti–Ti", "distance_Å": 2.64, "neighbours": 1, "J_meV": 22.0}, {"pair": "Ti–Ti", "distance_Å": 3.22, "neighbours": 8, "J_meV": -0.31}, {"pair": "Ti–Ti", "distance_Å": 4.93, "neighbours": 16, "J_meV": 5.4}, {"pair": "Ti–Ti", "distance_Å": 5.27, "neighbours": 2, "J_meV": -11.2}, {"pair": "Ti–Ti", "distance_Å": 5.27, "neighbours": 4, "J_meV": 0.7}, {"pair": "Ti–Ti", "distance_Å": 5.89, "neighbours": 2, "J_meV": -5.7}, {"pair": "Ti–Ti", "distance_Å": 5.89, "neighbours": 4, "J_meV": 2.4}, {"pair": "Ti–Ti", "distance_Å": 5.89, "neighbours": 2, "J_meV": -2.4}, {"pair": "Ti–Ti", "distance_Å": 6.17, "neighbours": 8, "J_meV": -1.4}, {"pair": "Ti–Ti", "distance_Å": 7.9, "neighbours": 1, "J_meV": -2.0}, {"pair": "Ti–Ti", "distance_Å": 7.9, "neighbours": 1, "J_meV": 0.6}, {"pair": "Ti–Ti", "distance_Å": 7.9, "neighbours": 8, "J_meV": -0.5}]}, "structure": {"cell": {"a": 5.265}, "sites": [["Ti", "6f", 0.2491, 0, 0.5], ["In", "1a", 0, 0, 0], ["Sb", "1b", 0.5, 0.5, 0.5]], "relaxed_in": "r²SCAN", "starting_structure": "a calculated one from the Open Quantum Materials Database"}, "ground_state": {"method": "r²SCAN", "program": "dft", "energy_above_hull_meV_per_atom": 1, "magnetic_order": "ferromagnetic"}, "notes_on_the_results": {"notes": ["In this calculation it is a metal. The moments on In (0.17 μB) and Sb (0.21 μB) count as induced, and not as spins. Induced moments are by Hirshfeld's partitioning.", "All of one atom's couplings add up to: Ti +86.7 meV. The model fades them out between 12 and 24 Å, and each sum is of the faded ones, though the chief couplings are given whole.", "Cooled in UppASD, the model ends in a spiral or canted state, 7.1 meV per spin below this order. That gain is 14.1% of the cooled state's energy. In that state the Ti–Ti pairs at 4.93 Å that are parallel in this order have a mean cosine of +0.47, and the Ti–Ti pairs at 5.27 Å that are parallel in this order have a mean cosine of −0.33.", "In a classical Monte Carlo (UppASD) the cooled state orders at 267 K, against 391 K in mean field. Since that state isn't the collinear order that was calculated, neither of its temperatures is given as a value. Couplings from small turns may not hold so far from the calculated order, so they suggest only that turning some spins would lower it. Moments this small change their size as they turn, which the model leaves out, so the temperatures may be wrong by a factor of two or more.", "The response is on a k-mesh of 686 points, with a smearing of 0.1 eV.", "A metal's distant couplings converge slowly. In our test on 142 metals of up to 16 atoms, by the force theorem, a k-mesh 1.5 times as fine, with the couplings faded out by 36 Å, changed the mean-field temperature by a median 1%. It changed those stiffnesses and magnon speeds that we would give as values by a median 3%, and one in ten by over 14%, and it reversed the order's stability against small turns in 9 of the metals."]}, "run_times": {"this_property": ["r²SCAN single point (8 atoms, 5×5×5 k-mesh, spin-polarised, light settings): 8 s on 4 vCPUs (AMD EPYC).", "r²SCAN single point with exchange couplings (8 atoms, 686 k-points, spin-polarised): 8.6 min on 8 vCPUs (Intel Xeon).", "UppASD, classical Heisenberg Monte Carlo temperature scan with the model's ground state (6 spins and 7,074 couplings per cell, supercells of some thousands of spins): 12 min on 4 vCPUs (AMD EPYC).", "Together these used 2.0 vCPU-hours."]}}